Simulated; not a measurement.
{"title": "Dissociative adsorption, on bare Pd(111): CoCp(CO)₂ dissociates at its bond to CO", "sort": "dissociative adsorption", "process": "Steps of this sort occur in chemical vapour and atomic layer deposition. These molecules and this surface are one of many combinations that were calculated for comparison, and need not be a working process.", "equation": "CoCp(CO)₂ → Co(C₅H₅)(CO)* + CO*", "notation": "A star marks what is bound to the surface. Cp is cyclopentadienyl and CO is carbonyl.", "surface": "bare Pd(111)", "molecules": ["CoCp(CO)₂, dicarbonyl(cyclopentadienyl)cobalt"], "series": [{"series": "on several surfaces: CoCp(CO)₂ dissociates at its bond to CO", "what_changes": "the surface", "here": "bare Pd(111)"}], "method": {"slab": "The slab was cut from the bulk crystal, with 4 atomic layers. The lowest 2 are held at the bulk's places. The cell has r²SCAN+rVV10's own lattice constants. For this record DFT relaxed all but the 32 held atoms of the slab's 64 (Pd₆₄), in a periodic cell of 11.00 by 11.00 Å at 120° (1.05 nm²) that is 25 Å high.", "dft": "Plane-wave PAW DFT in our DFT code, with a cutoff of 540 eV (around which the plane waves fade out), a 3×3 mesh of k-points shifted from Γ by 0.5 and 0.5 of a step, Gaussian smearing of 0.2 eV and a dipole correction. Each gas is one molecule in a box, at the same cutoff. Structures were converged on r²SCAN+rVV10's own forces, to 0.03 eV/Å unless a doubt says otherwise, by our optimiser, in which a learned potential only chooses the next point. Each energy is then a single point with a search for lower electronic states, magnetic ones included. That search keeps the metal's magnetic order.", "search": "Paths were searched with the potential PET-MAD (PET-MAD-S 1.6, learned from r²SCAN without spin), with D3(BJ) added. From 4 choices of reacting atoms it relaxed 224 poses with the bonds half made, tried to climb from 32 of them to saddles, and drove the bonds from 20 other starts, and found 52 paths, repeats included. The choices were of these sorts: over one Pd atom; with the molecule's Co brought to a Pd atom bonded to nine Pd, and its C to a Pd atom bonded to nine Pd. A second learned potential made 162 further searches for saddles and relaxed 200 poses of the adsorbed gas. 8 of the lowest paths were then tried in DFT. The record gives one that runs downhill from the gas if there is one, and otherwise the lowest, preferring those without side reactions. Each saddle has a negative curvature in DFT, and was followed down on both sides. A lower path, or another reaction altogether, may exist. Any barrier between the gas and the path's start wasn't searched for in DFT.", "zero_point_terms": "They are harmonic, from the vibrations of 16 atoms at and around the reacting bonds, with all the others held. Each is for r²SCAN+rVV10's own states, and needn't suit a method whose value is between others."}, "known_errors": ["This sort of step missed our check against measurements. Against 10 barriers from the gas to the dissociation of H₂, CH₄ and NH₃ on elemental metals, derived from experiments, r²SCAN+rVV10 was off by 0.34 eV on average (55% of their mean size), and too low in 9. Of 24 differences over 0.3 eV between those cases, r²SCAN+rVV10 had the right sign in 24, and was off by 0.26 eV (35%) on average. Most of the references are for a rigid face, where ours relaxes. That of H₂ on Ru is on the way in from the gas, where ours is a later saddle. No precursor was checked.", "In 97 random steps of this kind, searched with one potential, a second search with twice the tries found a path more than 0.1 eV lower, or one with no barrier, in 16, where barriers averaged 0.9 eV. Three slower ones hadn't ended, and neither search can find a mechanism that wasn't among its routes.", "On our structures, mostly of non-metals, VASP's single points repeated 133 of r²SCAN+rVV10's barriers to 0.008 eV on average (1% of their mean size), and 159 reaction energies to 0.012 eV (1%). A finer k-mesh moved such values by under 0.01 eV on average (under 1%), and by 0.17 eV at most.", "Energies are electronic ones, extrapolated to no smearing, with no zero-point, thermal or entropy terms and no spin–orbit coupling. They hold for this slab and coverage, and the slab's size wasn't varied for this case."], "doubts": ["Some of these results are doubtful; see the notes after them."], "reacting_bonds": {"site_and_mechanism": "over one Pd atom", "bonds_to_break": ["Co65–C76"], "pairs_that_the_search_drew_together": ["Co65–Pd53", "C76–Pd53"]}, "outcome": "One saddle was found on the path.", "values": [{"quantity": "barrier", "definition": "The energy of the saddle less that of the path's start.", "eV": {"r²SCAN+rVV10": 0.29, "rev-vdW-DF2": 0.26, "RPBE": 0.32}, "agreement": "The slab's 2 methods with dispersion span 0.03 eV, or 10% of r²SCAN+rVV10's value.", "zero_point_term_to_add_eV": {"r²SCAN+rVV10": -0.05}}, {"quantity": "saddle's energy from the gas", "definition": "The energy of the saddle less that of the reactants apart. It's negative where the saddle lies below the gas's level.", "eV": {"r²SCAN+rVV10": -2.58, "rev-vdW-DF2": -2.2, "RPBE": -0.32}, "zero_point_term_to_add_eV": {"r²SCAN+rVV10": -0.07}}, {"quantity": "reverse barrier", "definition": "The energy of the saddle less that of the path's end.", "eV": {"r²SCAN+rVV10": 0.78, "rev-vdW-DF2": 0.79, "RPBE": 0.89}, "agreement": "The slab's 2 methods with dispersion span 0.01 eV, or 1% of r²SCAN+rVV10's value.", "zero_point_term_to_add_eV": {"r²SCAN+rVV10": -0.01}}, {"quantity": "adsorption energy", "definition": "The energy of the path's start less that of the reactants apart. It's negative where the gas binds, before it reacts. Only places near the reacting sites were searched.", "eV": {"r²SCAN+rVV10": -2.87, "rev-vdW-DF2": -2.46, "RPBE": -0.64}, "zero_point_term_to_add_eV": {"r²SCAN+rVV10": -0.03}}, {"quantity": "reaction energy", "definition": "The energy of the path's end less that of the reactants apart. It's negative where the step releases energy. The product is the minimum in which this path ends, and may not be the lowest.", "eV": {"r²SCAN+rVV10": -3.37, "rev-vdW-DF2": -2.99, "RPBE": -1.21}, "zero_point_term_to_add_eV": {"r²SCAN+rVV10": -0.06}}], "rate_constants": {"about": "log₁₀ of rates in s⁻¹ over one saddle at one site, by harmonic transition-state theory. Each takes its method's energies, and r²SCAN+rVV10's quantum vibrations of the atoms that the zero-point terms cover, with those under 50 cm⁻¹ raised to that. The spread is that of the methods with dispersion. It isn't the whole error, since tunnelling, other paths, anharmonic motion and the other atoms' entropy are left out. None is given where a barrier is too low for the theory, or from a molecule that the method binds by under 3kT. They haven't been checked against measurements, and aren't rates of growth or etching.", "tables": [{"of": "From the path's start over the saddle. The molecule can desorb instead, so this doesn't rank gases by how readily they react.", "rates": [{"celsius": 100, "log10_per_second": {"r²SCAN+rVV10": 9.4, "rev-vdW-DF2": 9.7, "RPBE": 8.9}, "spread_in_decades": 0.3}, {"celsius": 200, "log10_per_second": {"r²SCAN+rVV10": 10.1, "rev-vdW-DF2": 10.4, "RPBE": 9.8}, "spread_in_decades": 0.3}, {"celsius": 300, "log10_per_second": {"r²SCAN+rVV10": 10.6, "rev-vdW-DF2": 10.9, "RPBE": 10.4}, "spread_in_decades": 0.3}, {"celsius": 400, "log10_per_second": {"r²SCAN+rVV10": 11.0, "rev-vdW-DF2": 11.2, "RPBE": 10.7}, "spread_in_decades": 0.2}]}, {"of": "Backwards from the path's end over the saddle.", "rates": [{"celsius": 100, "log10_per_second": {"r²SCAN+rVV10": 1.9, "rev-vdW-DF2": 1.8, "RPBE": 0.5}, "spread_in_decades": 0.1}, {"celsius": 200, "log10_per_second": {"r²SCAN+rVV10": 4.1, "rev-vdW-DF2": 4.0, "RPBE": 3.0}, "spread_in_decades": 0.1}, {"celsius": 300, "log10_per_second": {"r²SCAN+rVV10": 5.5, "rev-vdW-DF2": 5.5, "RPBE": 4.7}, "spread_in_decades": 0.0}, {"celsius": 400, "log10_per_second": {"r²SCAN+rVV10": 6.6, "rev-vdW-DF2": 6.5, "RPBE": 5.8}, "spread_in_decades": 0.1}]}]}, "notes": ["A separate search over sites and conformers found no product of this equation alone that lies more than 0.05 eV below this path's.", "In rev-vdW-DF2 the atoms' moments differ much from r²SCAN+rVV10's in the surface before the step, the path's start, the saddle and the path's end.", "In RPBE the atoms' moments differ much from r²SCAN+rVV10's in the surface before the step, the path's start, the saddle and the path's end."], "states": {"about": "All of these are r²SCAN+rVV10's, unless a key names another method. An atom's number is its place in the cell, and a bonded neighbour is any atom within about 1.3 times the sum of the covalent radii, which at a saddle can be a mere contact. Energies count from the surface before the step, with any arriving gas far away. An imaginary wavenumber is from DFT's curvature along a direction that the optimiser's model gave, so its size is a lower limit. Atoms' moments are Hirshfeld's. Where a molecule has no bound empty level, its LUMO is a state of its box. A d band's centre is taken from 10 eV below the Fermi level to 5 eV above. The dipole is the whole cell's, and is positive where its positive end is on top.", "in_order": [{"state": "the surface before the step", "is": "a minimum", "bonded_neighbours_Å": {"Pd53": "9 Pd at 2.75 to 2.76"}, "bader_charges_e": {"Pd53": -0.04}, "moments_muB": {"cell": 25.02, "Pd53": 0.33}, "work_function_eV": 5.27, "d_band_centres_from_the_fermi_level_eV": {"Pd53": -1.94}, "cell's_moment_by_method_muB": {"r²SCAN+rVV10": 25.0, "rev-vdW-DF2": 0.0, "RPBE": 0.0}, "dipole_e_Å": 0.0}, {"state": "the arriving gas", "is": "a molecule of CoC₇H₅O₂", "lengths_Å": {"Co65–C76": 1.71}, "bonded_neighbours_Å": {"Co65": "C76 1.71, C78 1.71, C67 2.05, C70 2.06, C69 2.09, C66 2.09, C68 2.09", "C76": "O77 1.15, Co65 1.71"}, "bader_charges_e": {"Co65": 0.68, "C76": 0.97}, "homo_lumo_gap_eV": {"r²SCAN+rVV10": 3.02}}, {"state": "the path's start", "is": "a minimum", "energy_eV": -2.87, "lengths_Å": {"Co65–C76": 1.84, "Co65–Pd53": 2.65, "C76–Pd53": 1.99}, "bonded_neighbours_Å": {"Pd53": "C76 1.99, Co65 2.65, 9 Pd at 2.74 to 2.84", "Co65": "C76 1.84, C78 1.84, C66 2.04, C67 2.07, C70 2.09, C68 2.14, C69 2.17, Pd53 2.65, Pd57 2.71, Pd56 2.77", "C76": "O77 1.18, Co65 1.84, Pd53 1.99"}, "bader_charges_e": {"Pd53": 0.02, "Co65": 0.7, "C76": 0.88, "sum over the atoms from the gas": 0.03}, "moments_muB": {"cell": 23.75, "Pd53": 0.1, "Co65": 0.05, "C76": 0.0}, "work_function_eV": 4.47, "dipole_e_Å": 0.46, "other_bonds_since_the_reactants": "Pd56–Co65, Pd57–Co65 and Pd57–C78 formed"}, {"state": "the saddle", "is": "a saddle", "energy_eV": -2.58, "lengths_Å": {"Co65–C76": 2.28, "Co65–Pd53": 2.55, "C76–Pd53": 2.02}, "imaginary_wavenumber_per_cm": 280, "bonded_neighbours_Å": {"Pd53": "C76 2.02, Co65 2.55, 9 Pd at 2.73 to 2.89", "Co65": "C78 1.82, C66 2.05, C70 2.05, C67 2.11, C69 2.14, C68 2.17, C76 2.28, Pd53 2.55, Pd57 2.61, Pd56 2.68", "C76": "O77 1.18, Pd53 2.02, Pd58 2.06, Co65 2.28"}, "bader_charges_e": {"Pd53": 0.04, "Co65": 0.68, "C76": 0.83, "sum over the atoms from the gas": -0.03}, "moments_muB": {"cell": 23.81, "Pd53": 0.11, "Co65": 0.58, "C76": -0.01}, "work_function_eV": 4.61, "dipole_e_Å": 0.38, "other_bonds_since_the_reactants": "Pd56–Co65, Pd57–Co65, Pd57–C78 and Pd58–C76 formed"}, {"state": "the path's end", "is": "a minimum", "energy_eV": -3.37, "lengths_Å": {"Co65–C76": 4.28, "Co65–Pd53": 3.67, "C76–Pd53": 2.05}, "bonded_neighbours_Å": {"Pd53": "C76 2.05, 9 Pd at 2.73 to 2.83", "Co65": "C78 1.82, C66 2.06, C70 2.06, C69 2.11, C67 2.11, C68 2.12, Pd56 2.50, Pd60 2.56, Pd57 2.59", "C76": "O77 1.18, Pd54 2.04, Pd58 2.05, Pd53 2.05"}, "bader_charges_e": {"Pd53": 0.07, "Co65": 0.67, "C76": 0.88, "sum over the atoms from the gas": -0.04}, "moments_muB": {"cell": 23.49, "Pd53": 0.1, "Co65": 0.89, "C76": -0.01}, "work_function_eV": 4.76, "dipole_e_Å": 0.29, "other_bonds_since_the_reactants": "Pd54–C76, Pd56–Co65, Pd57–Co65, Pd57–C78, Pd58–C76 and Pd60–Co65 formed"}]}, "structures": {"about": "Positions in Å of the reacting groups and the atoms that hold them, with the vacuum along +z. The slab is periodic in its plane, so two bonded atoms may be printed a cell apart. The minima and saddles are r²SCAN+rVV10's.", "the path's start": "Pd53 2.71 6.39 12.85; Pd54 1.36 8.77 12.73; Pd56 4.14 3.94 12.77; Pd57 5.54 6.37 12.86; Pd58 4.14 8.77 12.72; Pd60 6.90 3.96 12.73; Co65 4.06 5.59 14.99; C66 4.48 5.21 16.95; C67 3.09 5.04 16.73; C68 2.92 3.96 15.81; C69 4.20 3.47 15.45; C70 5.17 4.25 16.14; H71 4.94 5.96 17.58; H72 2.30 5.63 17.17; H73 1.97 3.59 15.43; H74 4.41 2.60 14.84; H75 6.24 4.14 16.06; C76 2.82 6.93 14.76; O77 2.20 7.75 15.33; C78 5.48 6.75 14.81; O79 6.20 7.43 15.44", "the saddle": "Pd53 2.71 6.36 12.83; Pd54 1.32 8.78 12.71; Pd56 4.14 3.96 12.76; Pd57 5.60 6.35 12.80; Pd58 4.13 8.70 12.88; Pd60 6.91 3.95 12.73; Co65 4.12 5.66 14.84; C66 4.03 5.63 16.88; C67 2.72 5.44 16.39; C68 2.69 4.24 15.63; C69 3.99 3.67 15.64; C70 4.83 4.53 16.40; H71 4.38 6.45 17.48; H72 1.89 6.12 16.53; H73 1.81 3.82 15.15; H74 4.28 2.74 15.17; H75 5.88 4.39 16.58; C76 3.12 7.65 14.33; O77 2.63 8.21 15.25; C78 5.70 6.57 14.79; O79 6.54 7.07 15.42", "the path's end": "Pd53 2.74 6.33 12.84; Pd54 1.36 8.75 12.82; Pd56 4.10 3.94 12.71; Pd57 5.53 6.37 12.82; Pd58 4.14 8.76 12.82; Pd60 6.89 3.96 12.79; Co65 5.38 4.64 14.74; C66 4.98 4.96 16.74; C67 3.81 4.43 16.13; C68 4.14 3.15 15.61; C69 5.51 2.88 15.90; C70 6.04 4.00 16.59; H71 5.06 5.93 17.20; H72 2.85 4.93 16.05; H73 3.46 2.47 15.11; H74 6.06 1.99 15.62; H75 7.05 4.13 16.93; C76 2.75 7.95 14.09; O77 2.77 7.94 15.27; C78 6.29 6.21 14.68; O79 6.91 7.00 15.30"}, "notes_on_the_results": {"doubts": ["r²SCAN+rVV10 makes this slab magnetic, which is probably an artefact of the functional, and an adsorbate that quenches its moments pays for that."]}, "run_times": ["search for the step's paths with the learned potential PET-MAD and D3(BJ) (79 atoms): 1,947 s on 16 vCPUs (AMD EPYC).", "first guesses at the step's saddles with the learned potential PET-MAD and D3(BJ) (79 atoms): 309 s on 16 vCPUs (AMD EPYC).", "searches for saddles and their ends with a learned potential, and not DFT, 3 runs (79 atoms): 15 to 42 s each on one shared H100.", "turning groups about their bonds, with no energies: 2 s on 4 vCPUs (Intel Xeon).", "relaxations with a learned potential, and not DFT, 2 runs (79 atoms): 27 to 42 s each on one shared H100.", "checks of the proposed structures with the learned potential PET-MAD and D3(BJ), 2 runs (79 atoms): 23 to 88 s each on 8 vCPUs (AMD EPYC, Intel Xeon).", "r²SCAN+rVV10 relaxation in our DFT code, with the learned potential PET-MAD choosing the steps (64 atoms): 651 s on 16 vCPUs (Intel Xeon).", "r²SCAN+rVV10 single point in our DFT code, with a search for lower electronic states (64 atoms): 1,013 s on 16 vCPUs (Intel Xeon).", "r²SCAN+rVV10 relaxation of a molecule in our DFT code, with the learned potential PET-MAD choosing the steps, 2 runs (15 atoms): 43 to 126 s each on 8 vCPUs (AMD EPYC).", "r²SCAN+rVV10 single point of a molecule in our DFT code, with a search for lower electronic states (15 atoms): 55 s on 8 vCPUs (AMD EPYC).", "r²SCAN+rVV10 search for saddles and their ends in our DFT code, with the learned potential PET-MAD choosing the steps (79 atoms): 10,436 s on 32 vCPUs (Intel Xeon).", "r²SCAN+rVV10 single point in our DFT code, with a search for lower electronic states, 11 runs (79 atoms): 257 to 1,515 s each on 32 vCPUs (AMD EPYC, Intel Xeon).", "r²SCAN+rVV10 relaxation in our DFT code, with the learned potential PET-MAD choosing the steps, 8 runs (79 atoms): 317 to 1,471 s each on 32 vCPUs (AMD EPYC, Intel Xeon).", "search for the lowest product with the learned potential PET-MAD and D3(BJ) (79 atoms): 272 s on 16 vCPUs (Intel Xeon).", "rev-vdW-DF2 single point of a molecule in our DFT code, with a search for lower electronic states (15 atoms): 26 s on 8 vCPUs (AMD EPYC).", "RPBE single point of a molecule in our DFT code, with a search for lower electronic states (15 atoms): 24 s on 8 vCPUs (AMD EPYC).", "rev-vdW-DF2 single point in our DFT code, with a search for lower electronic states (64 atoms): 265 s on 16 vCPUs (Intel Xeon).", "RPBE single point in our DFT code, with a search for lower electronic states (64 atoms): 244 s on 16 vCPUs (AMD EPYC).", "rev-vdW-DF2 single points on 3 structures in our DFT code, with a search for lower electronic states (79 atoms): 1,151 s on 32 vCPUs (Intel Xeon).", "RPBE single points on 3 structures in our DFT code, with a search for lower electronic states (79 atoms): 1,008 s on 32 vCPUs (Intel Xeon).", "r²SCAN+rVV10 force constants by finite differences in our DFT code, 3 runs (79 atoms): 4,784 to 9,226 s each on 32 vCPUs (Intel Xeon).", "r²SCAN+rVV10 force constants by finite differences in our DFT code (15 atoms): 540 s on 8 vCPUs (AMD EPYC).", "r²SCAN+rVV10 force constants by finite differences in our DFT code (64 atoms): 703 s on 16 vCPUs (Intel Xeon)."]}